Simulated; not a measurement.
{"property": "binding energies and charge levels of a defect pair", "host": "polar orthorhombic HfO₂", "formula": "HfO2", "space_group": "Pca2_1", "defect": "Y on a site of Hf next to Y on a site of Hf", "symbol": "Y_Hf–Y_Hf", "method": "The defects' values and the gaps are calculated by DFT, and not measured. The main ones are the hybrid HSE06's, with PBE0's and r²SCAN's beside them where those were obtained. The program is the DFT code, a plane-wave PAW code, at 420 eV, with one mean-value k-point in each supercell. In every functional the cell is held at r²SCAN's lattice, and the host's sites and the distances between them are r²SCAN's. At each charge r²SCAN relaxed many starts in the small cell (sites, bonds made or broken, spins and random moves), and the best of those in the main cell. HSE06 then relaxed the best few at the charges that might be stable, with further starts where a carrier might settle on one atom. PBE0, whose gap is wider, relaxed HSE06's lowest states again. Charged cells have Kumagai and Oba's correction (Phys. Rev. B 89, 195205), by our own code, with the static permittivity. Band edges are the perfect crystal's in the same functional, a hybrid's from a coarse mesh plus r²SCAN's change to a fine one, and they aren't shifted to the measured gap. As a check of the size, r²SCAN's lowest structures were relaxed again in the large cell. There is no spin–orbit coupling, dispersion term or vibrational energy. Each run's spin is collinear and fixed. Open shells with no net spin were tried only on dangling bonds in a covalent crystal, or where some moments had turned over by themselves. Holes on separate anions were mostly tried only with parallel spins, so their net spin is undecided.", "known_error": "Against 60 measured levels of pairs, most of them in Si and none a deep one in an oxide, this method's HSE06 missed by 0.09 eV on average and by at most 0.42, so close levels or spins may be in the wrong order, and 14 of the 60 came out metastable or at or beyond a band's edge. Against 18 measured binding energies HSE06 missed by 0.21 eV on average and by at most 0.74, nearly always binding too strongly. Other functionals' values weren't checked against measurements. Levels in wide-gap oxides and nitrides are probably less sure, since they move with the share of exact exchange. The large cell moved about 95% of r²SCAN's levels and bindings by 0.09 eV or less, though it tends to move a layered host's further. Searching 61 defects again, with three times the random moves, found a lower state in HSE06 for 5 of them, by 0.2 to 0.5 eV, and at 7 of 183 stable charges.", "definitions": "The two parts are nearest neighbours of their kinds of site, and an interstitial lies beside its partner or on an atom beside it. A binding energy is the separate parts' energy less the pair's, so it's positive where they attract. At a fixed charge the parts share it in the cheapest way that their counted states allow, which may leave a hole (h⁺) or an electron (e⁻) to the crystal. At a given Fermi level each has its own stable charge, and electrons come and go at that level. A neutral defect is the lowest of its neutral state and its charged ones with their carriers given to the crystal, at the band's edge or self-trapped. Each charge has the lowest sites, shape and spin that were found for it, so a level may join states on unlike sites. Levels are thermodynamic. Stable charges, structures and unlabelled values are HSE06's. A level at or just beyond an edge is of a localised state, and may lie inside the real gap, above all where HSE06's is too narrow. Another functional's values are for the same charges, from its own valence band, and may lie outside its own gap. They're left out where no such state was obtained in it, or its lowest isn't counted. A state isn't counted if a carrier has over 30% of its weight spread on the far half of the atoms, so shallow, hydrogen-like levels are missing, and such a donor or acceptor shows as charged across the gap. Nor is one in which the host breaks down at an extreme charge, by joining its anions with more holes than the parts bring or by further atoms leaving their sites, though most that have a milder charge's shape do count, as do most pairs with v_O at +2. Such states weren't searched in full. A state's energy is its cell's less the perfect cell's, with its electrons exchanged at the valence band's top and no reservoir for its atoms. Its nearest atoms are in Å from its middle. An atom's moment is the spin in its share of the cell, which can be a neighbour's dangling bond's. A small v is a vacancy.", "notes_with_values_in_HSE06_unless_they_name_another_method": ["At charges of +5 and above the search is much less sure in this polar host. In HSE06, like defects in polar HfO₂ and Hf₀.₅Zr₀.₅O₂ differed there by up to 2 eV.", "Some of these results are doubtful; see the notes after them."], "band_gap_eV": {"HSE06": 6.08, "PBE0": 6.85, "r2SCAN": 4.94}, "binding_energies": {"at_fixed_charge": [{"reaction": "Y_Hf(+1) + Y_Hf(+1) → Y_Hf–Y_Hf(+2)", "doubt": "Undecided, since in HSE06 it would move by -1.2 eV with the rearranged states that aren't counted.", "binding_eV": {"HSE06": 0.34, "PBE0": 0.36, "r2SCAN": -0.21, "r2SCAN_in_the_large_cell": -0.26}}, {"reaction": "Y_Hf(0) + Y_Hf(+1) → Y_Hf–Y_Hf(+1)", "doubt": "Undecided, since in HSE06 it would move by -0.6 eV with the rearranged states that aren't counted.", "binding_eV": {"HSE06": 0.35, "PBE0": 0.36}}, {"reaction": "Y_Hf(0) + Y_Hf(0) → Y_Hf–Y_Hf(0)", "doubt": "Undecided, since in HSE06 it would move by -0.4 eV with the rearranged states that aren't counted.", "binding_eV": {"HSE06": 0.3, "PBE0": 0.3, "r2SCAN": 0.01}}, {"reaction": "Y_Hf(-1) + Y_Hf(-1) → Y_Hf–Y_Hf(-2)", "binding_eV": {"HSE06": -0.14, "PBE0": -0.14, "r2SCAN": -0.14, "r2SCAN_in_the_large_cell": -0.14}}], "by_fermi_level_in_HSE06": [{"fermi_level": "the host's own trapped hole's", "reaction": "Y_Hf(+1) + Y_Hf(+1) → Y_Hf–Y_Hf(+2)", "doubt": "Undecided, since in HSE06 it would move by -1.2 eV with the rearranged states that aren't counted.", "binding_eV": {"HSE06": 0.34}}, {"fermi_level": "mid-gap", "reaction": "Y_Hf(-1) + Y_Hf(-1) → Y_Hf–Y_Hf(-2)", "binding_eV": {"HSE06": -0.14}}, {"fermi_level": "the conduction band's bottom", "reaction": "Y_Hf(-1) + Y_Hf(-1) → Y_Hf–Y_Hf(-2)", "binding_eV": {"HSE06": -0.14}}], "between_neutral_defects_in_HSE06": {"binding_eV": {"HSE06": 0.3}, "with_their_carriers_in_the_crystal": []}}, "stable_charges_in_HSE06": [2, 1, 0, -2], "charge_transition_levels": [{"transition": "(+2/+1)", "above_valence_band_eV": {"HSE06": 0.44, "PBE0": 0.82}, "below_conduction_band_in_HSE06_eV": 5.64}, {"transition": "(+1/0)", "above_valence_band_eV": {"HSE06": 0.5, "PBE0": 0.89}, "below_conduction_band_in_HSE06_eV": 5.58}, {"transition": "(0/-2)", "above_valence_band_eV": {"HSE06": 0.81, "PBE0": 1.19, "r2SCAN": 0.09}, "below_conduction_band_in_HSE06_eV": 5.28}], "levels_of_metastable_charges_between": [{"transition": "(0/-1)", "above_valence_band_eV": {"HSE06": 0.88, "r2SCAN": 0.04}, "below_conduction_band_in_HSE06_eV": 5.21}, {"transition": "(-1/-2)", "above_valence_band_eV": {"HSE06": 0.74, "r2SCAN": 0.14}, "below_conduction_band_in_HSE06_eV": 5.35}], "parts_alone": {"Y_Hf": {"stable_charges_in_HSE06": [1, 0, -1], "charge_transition_levels": [{"transition": "(+1/0)", "above_valence_band_eV": {"HSE06": 0.45, "PBE0": 0.83, "r2SCAN": -0.12, "r2SCAN_in_the_large_cell": -0.1}, "below_conduction_band_in_HSE06_eV": 5.64}, {"transition": "(0/-1)", "above_valence_band_eV": {"HSE06": 0.59, "PBE0": 0.96, "r2SCAN": 0.01, "r2SCAN_in_the_large_cell": 0.03}, "below_conduction_band_in_HSE06_eV": 5.5}]}}, "states": [{"method": "HSE06", "charge": 2, "stable_for_fermi_levels_eV": [0.0, 0.44], "net_spin_μB": 2, "structure": "One Y lies on a 7-fold site of Hf, with 8 O at 2.18 to 3.07 Å. One Y lies on a 7-fold site of Hf, with 7 O at 2.14 to 2.35 Å. Those two atoms are 3.33 Å apart. Of the host's other atoms, these have drawn together: O–O from 2.72 to 1.45 Å. Of the host's other atoms, these have drawn apart: Hf–O from 2.14 to 3.28 Å. Its largest moments, in μB, are 0.80 on O, 0.76 on O and 0.16 on O.", "energy_eV": {"HSE06": 23745.825}, "of_which_Kumagai_Oba_correction_eV": -0.181, "nearest_atoms": ["Y 0.14 1.12 1.22", "Y -0.14 -1.12 -1.22", "O 0.78 -2.89 -2.01", "O 1.45 -0.15 0.03", "O -1.52 0.24 0.03", "O -1.30 0.18 2.64", "O -0.80 3.01 0.48", "O 1.44 0.03 2.68", "O -1.99 -2.14 -2.01", "O -0.24 2.51 2.97", "O -0.73 -2.07 0.76", "O -1.31 0.36 -2.54", "O 1.46 -0.01 -2.53", "O 2.03 2.35 0.57", "O 4.49 2.91 0.63"], "next_state_found": {"method": "HSE06", "higher_by_eV": {"HSE06": 0.1}, "net_spin_μB": 2, "structure": "One Y lies on a 7-fold site of Hf, with 8 O at 2.14 to 2.98 Å. One Y lies on a 7-fold site of Hf, with 7 O at 2.14 to 2.34 Å. Those two atoms are 3.37 Å apart. Of the host's other atoms, these have drawn together: O–O from 2.72 to 1.46 Å. Of the host's other atoms, these have drawn apart: Hf–O from 2.14 to 3.20 Å. Its largest moments, in μB, are 0.82 on O and 0.80 on O."}}, {"method": "HSE06", "charge": 1, "stable_for_fermi_levels_eV": [0.44, 0.5], "net_spin_μB": 1, "structure": "One Y lies on a 7-fold site of Hf, with 8 O at 2.15 to 2.97 Å. One Y lies on a 7-fold site of Hf, with 7 O at 2.14 to 2.36 Å. Those two atoms are 3.35 Å apart. Of the host's other atoms, these have drawn together: O–O from 2.72 to 1.46 Å. Of the host's other atoms, these have drawn apart: Hf–O from 2.14 to 3.18 Å. Its largest moments, in μB, are 0.81 on O.", "energy_eV": {"HSE06": 23746.266}, "of_which_Kumagai_Oba_correction_eV": -0.073, "nearest_atoms": ["Y 0.08 1.16 1.21", "Y -0.08 -1.16 -1.21", "O 0.83 -2.91 -2.02", "O -0.68 3.04 0.51", "O -1.50 0.17 0.03", "O -1.28 0.15 2.63", "O 1.47 -0.11 0.03", "O -1.92 -2.17 -2.02", "O -0.15 2.39 3.10", "O -0.67 -2.12 0.77", "O 1.48 0.04 2.64", "O -1.23 0.33 -2.54", "O 1.98 2.37 0.54", "O 1.52 -0.06 -2.56"], "next_state_found": {"method": "HSE06", "higher_by_eV": {"HSE06": 0.04}, "net_spin_μB": 1, "structure": "One Y lies on a 7-fold site of Hf, with 8 O at 2.18 to 3.07 Å. One Y lies on a 7-fold site of Hf, with 7 O at 2.13 to 2.36 Å. Those two atoms are 3.33 Å apart. Of the host's other atoms, these have drawn together: O–O from 2.72 to 1.45 Å. Of the host's other atoms, these have drawn apart: Hf–O from 2.14 to 3.27 Å. Its largest moments, in μB, are 0.78 on O."}}, {"method": "HSE06", "charge": 0, "stable_for_fermi_levels_eV": [0.5, 0.81], "net_spin_μB": 0, "structure": "One Y lies on a 7-fold site of Hf, with 8 O at 2.15 to 3.00 Å. One Y lies on a 7-fold site of Hf, with 7 O at 2.14 to 2.36 Å. Those two atoms are 3.37 Å apart. Of the host's other atoms, these have drawn together: O–O from 2.72 to 1.46 Å. Of the host's other atoms, these have drawn apart: Hf–O from 2.14 to 3.18 Å.", "energy_eV": {"HSE06": 23746.768}, "of_which_Kumagai_Oba_correction_eV": 0, "nearest_atoms": ["Y 0.11 1.17 1.20", "Y -0.11 -1.17 -1.20", "O 0.80 -2.94 -1.99", "O -0.75 3.03 0.52", "O 1.43 -0.19 0.05", "O -1.51 0.16 0.04", "O -1.29 0.13 2.63", "O -1.96 -2.20 -2.00", "O 1.97 2.29 0.55", "O -0.19 2.37 3.12", "O -0.71 -2.15 0.77", "O -1.27 0.31 -2.53", "O 1.45 -0.01 2.67", "O 1.50 -0.06 -2.52"], "next_state_found": {"method": "HSE06", "higher_by_eV": {"HSE06": 0.14}, "net_spin_μB": 0, "structure": "One O lies between the sites, with 1 O at 1.45 Å and 2 Hf at 2.08 to 2.20 Å. One Y lies on a 7-fold site of Hf, with 8 O at 2.17 to 3.02 Å. One Y lies on a 7-fold site of Hf, with 8 O at 2.16 to 2.86 Å. A 4-fold site of O is empty, 1.10 Å from the O, 4.06 Å from the Y and 5.50 Å from the Y."}}, {"method": "HSE06", "charge": -1, "stable_for_fermi_levels_eV": null, "net_spin_μB": 1, "structure": "One Y lies on a 7-fold site of Hf, with 7 O at 2.19 to 2.33 Å. One Y lies on a 7-fold site of Hf, with 8 O at 2.15 to 3.01 Å. Those two atoms are 3.86 Å apart. Its largest moments, in μB, are 0.66 on O and 0.26 on O.", "energy_eV": {"HSE06": 23747.643}, "of_which_Kumagai_Oba_correction_eV": 0.232}, {"method": "HSE06", "charge": -2, "stable_for_fermi_levels_eV": [0.81, 6.08], "net_spin_μB": 0, "structure": "One Y lies on a 7-fold site of Hf, with 7 O at 2.16 to 2.33 Å. One Y lies on a 7-fold site of Hf, with 7 O at 2.15 to 2.35 Å. Those two atoms are 3.83 Å apart.", "energy_eV": {"HSE06": 23748.382}, "of_which_Kumagai_Oba_correction_eV": 0.61, "nearest_atoms": ["Y -1.44 0.00 1.26", "Y 1.44 0.00 -1.26", "O 0.56 1.78 -2.11", "O -0.52 1.75 0.41", "O 0.08 -1.16 0.00", "O -0.01 -1.07 2.58", "O -3.29 1.02 0.46", "O 3.30 1.02 -2.06", "O 2.06 1.00 0.69", "O -2.05 1.00 3.21", "O 2.60 -1.47 -2.59", "O -2.63 -1.47 -0.06", "O -2.74 -1.43 2.56", "O 2.77 -1.43 0.04", "O -0.17 -1.08 -2.60"], "next_state_found": {"method": "HSE06", "higher_by_eV": {"HSE06": 0.08}, "net_spin_μB": 0, "structure": "One Y lies on a 7-fold site of Hf, with 7 O at 2.15 to 2.37 Å. One Y lies on a 7-fold site of Hf, with 7 O at 2.16 to 2.33 Å. Those two atoms are 3.55 Å apart."}}], "search": {"charges_tried": [-8, -7, -6, -5, -4, -3, -2, -1, 0, 1, 2], "r2SCAN_relaxations_in_the_small_cell": 595, "r2SCAN_relaxations_in_the_main_cell": 71, "HSE06_relaxations": 68}, "host_crystal": {"lattice": "relaxed in r²SCAN", "primitive_cell_Å": ["0.0000 5.0304 0.0000", "0.0000 0.0000 5.0591", "5.2463 0.0000 0.0000"], "atoms_Å": ["Hf 0.1704 1.1720 0.0018", "Hf 5.0759 3.8585 2.5313", "Hf 2.4527 1.1720 2.5313", "Hf 2.7936 3.8585 0.0018", "O 0.6975 2.1630 1.8247", "O 4.5489 2.8675 4.3542", "O 1.9257 2.1630 4.3542", "O 3.3206 2.8675 1.8247", "O 1.2181 4.8348 3.7957", "O 4.0283 0.1956 1.2662", "O 1.4051 4.8348 1.2662", "O 3.8412 0.1956 3.7957"], "static_permittivity_in_r2SCAN_xx_yy_zz": [19.2, 23.7, 22.0], "supercells": {"small": {"atoms": 96, "nearest_image_Å": 10.5}, "main": {"atoms": 144, "nearest_image_Å": 12.4, "matrix": [[-2, 1, -1], [1, -2, -1], [-1, -2, 1]], "k_point": [0.188, 0.187, -0.25]}, "large": {"atoms": 312, "nearest_image_Å": 16}}}, "notes_on_the_results": {"notes_with_values_in_HSE06_unless_they_name_another_method": ["In HSE06 this host's cell holds several electrons about 0.5 eV under the conduction band even around isovalent Zr, so a level within 0.7 eV of that band may be partly the host's own.", "Y_Hf–Y_Hf(+2) has more bonds between the host's anions than at -2, so its further holes may be held by the rearranged host as much as by the defect.", "Y_Hf–Y_Hf(+1) has more bonds between the host's anions than at -2, so its further holes may be held by the rearranged host as much as by the defect.", "As the cell gives it, Y_Hf–Y_Hf would also take the charge -6 within 0.7 eV of the conduction band. That isn't counted, as those electrons may be the host's own, and so may those of any level as near to that band.", "As the cell gives it, Y_Hf would also take the charge -5 within 0.7 eV of the conduction band. That isn't counted, as those electrons may be the host's own, and so may those of any level as near to that band.", "Y_Hf(+1) has a state in which atoms of the host have joined or left their sites to take the further holes, which isn't counted. It would lie under the less positive charges for a Fermi level below 0.81 eV. The state that is given lies 0.58 eV above it.", "Y_Hf(+2) has a state in which atoms of the host have joined or left their sites to take the further holes, which isn't counted. It would lie under the less positive charges for a Fermi level below 0.64 eV.", "In HSE06 the host traps a hole by itself, 0.30 eV from the band's edge, so a further one that a defect holds no more than 0.05 eV deeper isn't counted."]}, "run_times": ["search of many r²SCAN relaxations, four at a time, in the small cell, 12 runs (96 atoms): 1,875 to 5,253 s each on 16 vCPUs (AMD EPYC, Intel Xeon).", "r²SCAN relaxation, in the main cell, 72 runs: 76 to 734 s each on 8 vCPUs (AMD EPYC, Intel Xeon).", "HSE06 band edges, in the primitive cell (12 atoms): 27 s on 32 vCPUs (AMD EPYC).", "r²SCAN band edges, in the primitive cell, 2 runs (12 atoms): 8 to 29 s each on 32 vCPUs (AMD EPYC).", "HSE06 relaxation, in the main cell, 69 runs: 7 to 47 s each on one H100.", "r²SCAN relaxation, in the large cell, 6 runs: 5 to 38 s each on one H100.", "PBE0 relaxation, in the main cell, 6 runs: 6 to 12 s each on one H100.", "PBE0 band edges, in the primitive cell (12 atoms): 25 s on 32 vCPUs (AMD EPYC)."]}